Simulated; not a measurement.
{"formula": "Cu2ZnGeS4", "space_group": "I-4", "property": "band gap", "method": {"name": "HSE06, without phonons or spin–orbit coupling, but for the values that name the coupling", "program": "dft", "known_error": "In our tests on 80 compounds of Cu or Ag, HSE06 missed the measured gap by 0.35 eV on average, and was usually too narrow."}, "values": {"band_gap_eV": 1.91, "gap_type": "direct", "valence_top_at": "Γ", "conduction_bottom_at": "Γ", "least_direct_gap_eV": 1.91, "band_gap_with_spin_orbit_eV": 1.9}, "measured": ["Measured: band gap 2.25 eV (single crystal, spectroscopic ellipsometry at room temperature).", "Measured: band gap 2.11 eV (10 K, optical transmission).", "Measured: band gap 1.85 eV (kesterite, direct)."], "structure": {"cell": {"a": 5.307, "c": 10.524}, "sites": [["Cu", "2a", 0, 0, 0], ["Cu", "2c", 0, 0.5, 0.25], ["Zn", "2b", 0, 0, 0.5], ["Ge", "2d", 0, 0.5, 0.75], ["S", "8g", 0.2423, 0.2501, 0.8729]], "relaxed_in": "r²SCAN", "starting_structure": "a calculated one from the Materials Cloud three-dimensional crystals database, as copied in the data set Massive Atomic Diversity"}, "ground_state": {"method": "r²SCAN", "program": "dft", "energy_above_hull_meV_per_atom": 0, "band_gap_eV": 1.02, "magnetic_order": "none"}, "notes_on_the_results": {"notes": ["The gap with spin–orbit coupling is HSE06's, less the 0.01 eV that the coupling takes from the gap in r²SCAN on this structure."]}, "run_times": {"this_property": ["HSE06 single point with band energies (8 atoms, 5×5×5 k-mesh, bands at 1 k-point): 47 s on 16 vCPUs (Intel Xeon).", "r²SCAN+SOC single point with band energies (8 atoms, 75 k-points, with a search for the band edges): 42 s on 16 vCPUs (AMD EPYC).", "Together these used 24 vCPU-minutes.", "Of these, the runs added for a study of the band edges with spin–orbit coupling used 11 vCPU-minutes."]}}